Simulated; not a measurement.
{"formula": "BaIn4", "space_group": "I4/mmm", "property": "dilute substitutional solute", "of": {"solute": "Si"}, "method": {"name": "r²SCAN supercell, relaxed in a fixed cell and corrected for its strain", "program": "our DFT code", "known_error": "In pure non-magnetic metals, plain r²SCAN missed 22 measured heats of solution by 0.13 eV on average and up to 0.5, 32 changes of volume by 0.6 Å³ and up to 3.8, with transition metals' the worst, and 18 bindings with a vacancy by 0.07 eV and up to 0.2, and all three heats at saturation were 0.3 to 0.7 eV too high; no compound was checked."}, "notes": ["One atom of Si took the place of one of In or Ba in a supercell of 50 atoms that repeats every 11.2 Å, and the atoms were relaxed in the fixed cell. Each of three unlike sites was calculated.", "An element's sites are numbered in the order in which the structure lists them."], "caution": "Some of these results are doubtful; see the notes after them.", "values": {"replaces": "In", "site": ["In", "4e", 0, 0, 0.3828], "heat_of_solution_from_its_element_eV": 0.51, "chemical_potential_of_the_replaced_atom_for_that_heat_from_its_element_eV": -0.3, "heat_of_solution_at_saturation_eV": 0.51, "change_of_volume_Å3_per_solute_atom": -11.5}, "structure": {"cell": {"a": 5.006, "c": 12.103}, "sites": [["Ba", "2a", 0, 0, 0], ["In", "4d", 0, 0.5, 0.25], ["In", "4e", 0, 0, 0.3828]], "relaxed_in": "r²SCAN", "starting_structure": "a calculated one from the Materials Project"}, "ground_state": {"method": "r²SCAN", "program": "our DFT code", "energy_above_hull_meV_per_atom": 0, "magnetic_order": "none"}, "repeats": [{"of": "a solute", "report": ["Si as a solute, by VASP in r²SCAN, with the atoms where our DFT code left them, and our DFT code's values in brackets: its heat of solution is 0.51 eV (0.51), its heat at saturation is 0.51 eV (0.51) and it changes the volume by −17.7 Å³ (−11.5).", "Only the sites that gave those values were repeated. The repeat keeps the first calculation's atoms and supercell, so it doesn't show whether a lower form was missed, or test the supercell's size. It takes the first calculation's corrections for finer k-points and for the cell's swelling, its bulk modulus, and its chemical potentials as counted from the elements."], "run_times": {"this_calculation": ["Our DFT code, r²SCAN single point (5 atoms, 120 k-points): 9 s on 4 vCPUs (AMD EPYC)."]}}], "notes_on_the_results": {"notes": ["Its heat of solution on In2 is 0.51 eV, counted from Si (space group Fd-3m). That is for the growth of the host that favours the solute most, with a chemical potential, counted from the element at 0 K, of −0.30 eV for In, in equilibrium with solid BaIn₂ from the Materials Project. The heat would be 0.72 eV on In1 and 2.08 eV on Ba, in the growth that favours each. So those differences needn't be site preferences. The Si prefers the site of In2 to that of Ba by 2.71 eV where the host is grown poorest in In, and the site of In2 to that of Ba by 1.29 eV where it is poorest in Ba. None of the compounds of Si that were calculated would form first in that growth, so the heat at saturation is the same. The higher the heat at saturation, the less dissolves.", "With the Si on In2, relaxing moves the nearest atoms: 5 In by 0.12 Å inwards. The Si stays on the site, and as nearest neighbours has 5 In at 2.72 to 2.85 Å. By the cell's stress and the host's bulk modulus, each atom of Si would shrink the crystal by 11.5 Å³, or 38% of a mean atom's volume. This state has no moments, and no run started with one on the solute.", "On In1 the Si would change the volume by −10.2 Å³, and has 8 In at 2.81 to 3.64 Å. On Ba it would change the volume by +0.8 Å³, ends 1.53 Å off the site, and has 4 In at 2.75 to 2.84 Å.", "No site between the atoms was calculated. Each cell was relaxed again after the Si had been pushed 0.3 Å off its place, so that no symmetry could hold it. That lowered the cell's energy by 0.98 eV for the lone Si on Ba, and the results above are for that form. A lower form may still have been missed. Zero-point motion and the entropy of vibrations are left out.", "The remaining notes are on the crystal's structure and ground state.", "Learned potentials relaxed some other structures of this formula and put them higher, and DFT didn't calculate them, so one may still be lower."]}, "run_times": {"this_property": ["Our DFT code, r²SCAN single point, 11 runs: from 19 s (5 atoms, 960 k-points) to 4.6 min (50 atoms, 96 k-points) on 16 vCPUs (AMD EPYC), summing to 27 min.", "Our DFT code, r²SCAN relaxation in a fixed cell, 10 runs (50 atoms, 12 k-points): from 28 s (4 steps) to 83 s (9 steps) on 16 vCPUs, summing to 9.0 min.", "Its runs, timed or not, include those on the perfect crystal, but not any shared ones behind its elements' energies and its competing phases."]}}